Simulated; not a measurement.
{"film": "amorphous InGaZnO₄", "defect": "a doubly ionised oxygen vacancy", "series": "Oxygen vacancies in whole cells of amorphous In–Ga–Zn oxides, from film to film", "method": "Plane-wave PAW DFT in our DFT code, at the one k-point (¼, ¼, ¼) and at the film's own fixed lattice. r²SCAN found the structures, with the middle of a smooth cutoff at 330 eV in the searches and then at 540 eV. HSE06, DD-PBE0 and HISS are single points at those structures, at 510 eV. DD-PBE0 has 1/ε∞ = 0.276 of exact exchange, by the film's calculated ε∞, and HISS is a double range-separated hybrid. An even number of electrons was relaxed without spin, and then tested for a lower magnetic state in r²SCAN, but not in the hybrids. \"HSE06, relaxed\" has each structure converged again in HSE06. The search alone was at the k-point (½, ½, ½). A site is named by the metals about its O in the perfect film. A vacancy's site is the O's place that is left over when all O are matched to those by the least movement. The vacancy was relaxed at every O, and again with each near O halfway into it. Further starts came from a learned potential, which relaxed nine hard shakes at every O, and annealed the 16 lowest sites for 16 ps at up to 900 K. The neutral vacancy was relaxed at every O and about the lowest ionised forms, with metals drawn together, but had no anneal of its own, which may raise the level. A neutral form counts only if it keeps its electrons, though one that gives them to the conduction band may lie lower. A minimum or a hop wasn't kept if its atoms that move over 0.5 Å (16 or more, for a neutral form) form a chain across the cell, and so join their own images. A glass can relax for good when it's disturbed. So at low or limiting minima the defect was undone and the film relaxed, and any gain of over 0.05 eV was added back there, and at each minimum that is nearer to that film than to the first. That test can miss a gain, so a low site may still owe some of its depth to one. It can also find a gain that a form hadn't taken, which puts that form too high. A vacancy's O was put back in its own place and in other holes, 24 of them for the lowest sites. A minimum's chain across the cell was counted from the first film. But once the search had ended, up to two refused minima of charge +2 were tested further, if they lay over 0.05 eV under the lowest and had no chain as counted from a film that had relaxed for good. Each was kept if it stayed that low after more tests for a gain, and also after allowing for its change against plain vacancies in a cell four times as large. A gain that those tests found was also added back at any kept minimum that is nearer to its film than to every earlier one. The table's energies are r²SCAN single points at 540 eV on the search's structures. An O's lowest minimum may also be one that the search for hops came upon, and the low sites were searched hardest. The cell's lowest were relaxed again at 540 eV. A linear fit of ours, of the hybrids' energies to interatomic distances, then picked any further minima of charge +2 that a hybrid might put under the lowest, and up to three of those were converged too. One was passed over if it lay in another relaxed film, or if its own or a neighbour's undoing showed a gain in r²SCAN, or by that fit one of over half its depth in a hybrid. No value is the fit's. A formation energy has the Fermi level at the same method's conduction edge, with the atoms at rest, counts O from ½O₂ and H from ½H₂, and has Kumagai and Oba's correction for a charge's images, as the mean over the cell's converged structures at that charge. The level is the Fermi level at which the lowest forms that were found at the two charges tie, wherever they lie in the cell. It's counted from that edge, so one in the gap is negative. Lengths, charges and harmonic wavenumbers are r²SCAN's. In, Ga and Zn count as bonded to O within 2.65, 2.35 and 2.5 Å, and to H within 2.45, 2.2 and 2.25. A bond to O is broken or made if it passes that by 0.15 Å on both sides.", "film's_making": "The film is modelled by 8 cubic, periodic and stoichiometric cells of 168 atoms, with no surface and no hydrogen of their own. A learned potential cooled each from a melt, at 10 K/ps from 1,900 to 700 K, at no pressure. r²SCAN relaxed the cells to zero pressure, though a cube keeps a shear stress of about 1 GPa, and aged them: it put a vacancy (neutral, and +2) or a proton at each O, or a hydride beside each metal atom, relaxed, undid that and relaxed again, and kept any form that was over 0.04 eV lower with no O–O or metal–metal bond. A wider search can still find lower ones. A sputtered or ALD film isn't made so, and its structure may differ.", "known_errors": "In six cells of different compositions, r²SCAN's search for the ionised vacancy went on with more starts at every O, about 65% more hops and a longer anneal at 1,000 K, which lowered the lowest site in two, by 0.05 and 0.15 eV (2 and 10% of the long-range barrier). None of those cells was of lowered density. A minimum that is nearer to several relaxed films than to the first takes the greatest of their gains, which may be too much. At the search's own sites every method takes r²SCAN's gain, which the lowest has in about a third of the cells. Some of a site's depth in a hybrid may be a gain of the film's that r²SCAN lacks. The remaining tests were of defects at single sites in such films. Forms in five compositions were relaxed again in cells eight times as large, in r²SCAN at the lower cutoff and with no new search. Some bare vacancies then gave their electrons to the band, and fell by 0.4 to 1.5 eV (30% of r²SCAN's gap or more), so the small cell can hold forms that a film wouldn't. They were all three neutral ones whose filled level lay within 0.3 eV of the conduction edge, three of 13 from there to 0.7, and seven of nine at +1 within 0.6, but none of 13 deeper forms. With electrons kept at the defect, 39 levels moved by 0.05 eV (root mean square; 4% of that gap), and 81 formation energies by 0.06, but 20 others, in which more than five atoms move over 0.5 Å, by 0.18 (15%). At the same structures, 16 r²SCAN levels differed in VASP by 0.04 eV, and 40 formation energies by 0.07 (root mean squares; 3 and 5% of the gap). From each method's conduction edge, 29 levels lay on average 0.57 eV higher in r²SCAN than in the RPA with G₀W₀'s edge, and 0.40 higher in HSE06 (19 and 14% of G₀W₀'s gap). DD-PBE0's and HISS's differed from the RPA's by 2 and 5% of it (root mean squares), though their gaps are 17% wider.", "lab_check": "We found no measured thermodynamic level or formation energy of this defect in an amorphous film, so those and their trends with composition are unchecked. In crystalline ZnO, each method makes the vacancy deep, with no stable +1 charge, as is observed. Its filled level's depth there was 32% (1.0 eV) less than its absorption peak's energy in HSE06, which misses our bar of 0.8 eV, and 9 to 11% less in DD-PBE0 and HISS. With no bar set, 53 neutral vacancies' filled levels in amorphous InGaZnO₄ were compared with the mean optical depths of states in two sorts of transistor, which were put down to vacancies only by comparison with DFT. On average HSE06's were 17 and 31% too shallow, DD-PBE0's 36 and 13% too deep, and HISS's within 15%. HSE06's gap of amorphous InGaZnO₄ is 21% under measured ones, and DD-PBE0's and HISS's are 8 to 9% over.", "cell": {"name": "cell 1", "atoms": "In24 Ga24 Zn24 O96", "side_Å": 12.93, "film's_density_g/cm³": 5.84, "defects_per_cm³": "5e+20"}, "table_in_r²SCAN": {"columns": "the O that was taken out and its metals; after a plain relaxation, the O whose place is vacant, the furthest move of an atom in Å and the energy; and the energy of the lowest minimum that was found with the first O's place vacant. Energies are in eV, over the table's lowest.", "rows": ["72 In2Ga 72 1.1 1.94 1.78", "73 InGa2 73 1.0 2.09 2.09", "74 Ga3 74 1.6 1.15 0.89", "75 Ga2Zn 75 1.4 1.33 1.33", "76 InGaZn 76 1.1 1.68 1.68", "77 In2Zn2 77 0.9 1.48 1.34", "78 InGaZn 78 0.9 2.94 2.22", "79 In3Zn 165 1.6 0.62 none", "80 InGa2 80 0.7 2.96 2.44", "81 InGa2 136 1.6 1.17 0.93", "82 InGaZn 82 1.3 0.45 0.45", "83 GaZn3 83 0.6 2.07 2.07", "84 In2GaZn 84 0.8 1.97 1.80", "85 InZn2 85 0.9 1.59 1.29", "86 InGaZn2 86 0.6 2.33 2.05", "87 Ga2Zn 87 1.2 3.42 2.45", "88 In3Ga 88 1.3 1.70 1.70", "89 In3Zn 89 0.8 2.26 2.23", "90 InGaZn2 167 1.9 1.19 1.43", "91 InGaZn 91 0.8 1.96 1.26", "92 InZn3 92 0.8 1.08 0.85", "93 In2Ga 93 1.0 0.78 0.43", "94 In3 94 1.2 1.20 1.20", "95 InGaZn2 82 2.0 0.45 1.94", "96 In3Zn 96 0.7 0.86 0.86", "97 InGa2Zn 97 1.1 1.87 1.73", "98 InGaZn 98 0.8 1.92 1.92", "99 Ga2Zn 99 0.8 2.85 2.85", "100 In2Ga 100 0.5 1.31 1.31", "101 Ga2Zn2 101 0.8 1.03 1.03", "102 In2Zn 102 0.5 1.97 1.48", "103 In2Ga2 103 0.7 1.31 1.03", "104 In2Zn 104 1.1 1.08 0.83", "105 In2GaZn 105 0.8 1.45 1.45", "106 GaZn2 106 1.2 0.88 0.88", "107 Ga2Zn 107 1.3 0.09 0.00", "108 In2GaZn 108 0.7 1.19 0.75", "109 InGaZn 109 0.7 2.19 1.90", "110 InGaZn2 110 0.8 1.51 0.98", "111 In2GaZn 103 2.4 1.31 none", "112 InGaZn 112 1.0 2.14 2.14", "113 InGa2Zn 113 0.5 1.93 1.84", "114 In2Ga 114 0.7 2.79 2.13", "115 InGa2 115 1.2 2.72 2.72", "116 InGaZn 116 1.1 2.20 2.20", "117 In2Zn2 117 1.0 1.55 1.55", "118 InGaZn 118 1.1 1.46 0.90", "119 In2Ga 119 1.2 1.88 1.84", "120 In2GaZn 103 3.1 1.31 none", "121 Ga2Zn 121 0.9 1.91 1.91", "123 InGaZn 107 2.3 0.00 1.35", "124 InZn3 124 1.3 1.96 1.96", "125 In2Zn 125 0.8 2.13 2.13", "126 GaZn2 126 1.1 2.18 2.18", "127 InGaZn 167 2.2 1.34 1.96", "128 In3Zn 128 1.1 1.94 1.94", "129 Ga2Zn 129 0.9 1.11 1.11", "130 In2GaZn 130 1.2 1.38 1.27", "131 InGaZn2 131 1.0 1.62 1.51", "132 In2Ga 132 1.1 1.42 1.42", "133 InGa2 133 1.1 2.57 2.40", "134 In2GaZn 134 1.4 1.41 1.41", "135 InGa2 135 0.9 2.38 2.17", "136 InGaZn 136 1.3 1.17 0.90", "137 In2Ga 137 1.0 1.78 1.44", "138 InZn3 138 1.3 1.98 1.89", "139 Ga2Zn 139 0.9 0.77 0.03", "140 In2Zn 140 0.6 0.62 0.46", "141 InGa2Zn 141 1.3 1.62 1.62", "142 In3Ga 165 1.9 0.59 1.44", "143 InGaZn 143 1.0 1.41 1.41", "144 GaZn2 144 0.5 2.21 1.89", "145 In2Zn2 145 0.7 0.52 0.49", "146 Zn4 146 1.8 0.59 0.59", "147 InGaZn 104 1.9 1.62 2.42", "149 InGaZn 149 0.9 2.63 2.18", "150 InGa2 150 1.2 2.21 2.15", "151 In2GaZn 151 1.0 2.72 2.56", "152 In2Ga 152 1.1 2.01 2.01", "153 InGa2Zn 153 1.1 1.82 1.76", "154 In2GaZn 155 2.1 1.25 1.30", "155 In2GaZn 155 0.5 1.40 0.92", "156 In2Zn2 156 0.7 1.84 1.24", "157 GaZn2 157 1.2 1.42 1.42", "158 In3Zn 158 0.7 1.34 0.67", "159 Ga3 159 1.1 2.41 2.28", "160 InGa2 160 0.7 2.02 2.02", "161 In2GaZn 161 1.2 2.20 2.20", "162 In2Zn 162 0.7 2.97 2.74", "163 In2GaZn 163 0.7 1.50 1.19", "164 In2GaZn 164 0.5 1.51 1.47", "165 In2GaZn 165 0.9 0.59 0.53", "166 InGaZn 166 0.4 1.95 1.80", "167 In2Ga 167 1.1 1.34 1.07"], "after_a_plain_relaxation": {"mean_eV": 1.65, "standard_deviation_eV": 0.68, "mean_by_metals_eV": {"In2Zn2": "1.35 at 4 sites", "In3Zn": "1.41 at 5 sites", "InGaZn2": "1.42 at 5 sites", "In2GaZn": "1.51 at 14 sites", "Ga2Zn": "1.60 at 8 sites", "GaZn2": "1.67 at 4 sites", "InGaZn": "1.69 at 16 sites", "In2Ga": "1.69 at 9 sites", "In2Zn": "1.75 at 5 sites", "InGa2Zn": "1.81 at 4 sites", "InZn3": "1.95 at 4 sites", "InGa2": "2.27 at 8 sites"}}}, "cell's_gap_eV": {"r²SCAN": 1.29, "HSE06": 2.4, "DD-PBE0": 3.35, "HISS": 3.29, "HSE06, relaxed": 2.44}, "lowest_at_charge_+2": [{"site": "O 107 (Ga2Zn)", "its_metals_in_the_perfect_film_(and_how_many_O_each_has)": "Ga at 1.85 Å (4 O), Ga at 1.85 Å (4 O), Zn at 1.98 Å (4 O)", "film's_change": {"furthest_move": "O by 1.32 Å", "move_over_0.5_Å": "4 O and 2 Ga", "bonds_broken": "1 Ga–O and 1 Zn–O", "bonds_made": "3 Ga–O"}, "atoms_within_3.5_Å_xyz": "O 0.45 0.85 1.18; Ga -1.14 -0.19 1.40; Ga 1.72 -0.43 0.66; O -1.96 -0.23 -0.27; O 1.15 -1.92 -0.18; Zn -1.52 1.50 -0.98; O -0.49 -1.72 2.16; Ga -1.97 -1.68 -1.42; Zn 0.81 -2.04 -2.00; O 3.04 0.24 -0.44; O -1.11 2.88 0.23; Ga 0.29 2.76 1.38; O -0.80 -1.27 -2.74; O 2.41 -1.11 2.24; O -1.17 1.74 -2.79; In 0.03 -3.36 0.98", "formation_energy_eV": {"r²SCAN": 1.87, "HSE06": 2.06, "DD-PBE0": 2.9, "HISS": 3.07, "HSE06, relaxed": 2.1}}, {"site": "O 139 (Ga2Zn)", "its_metals_in_the_perfect_film_(and_how_many_O_each_has)": "Ga at 1.86 Å (4 O), Ga at 1.88 Å (4 O), Zn at 2.05 Å (5 O)", "film's_change": {"furthest_move": "O by 1.32 Å", "move_over_0.5_Å": "4 O, 2 Zn and 2 Ga", "bonds_broken": "1 Ga–O and 2 Zn–O", "bonds_made": "4 Ga–O and 2 Zn–O"}, "atoms_within_3.5_Å_xyz": "O -0.04 -0.58 -1.41; Ga 0.07 1.40 -0.95; O 1.85 0.91 -0.22; O -0.77 2.00 0.64; Zn 2.02 -0.66 0.82; Ga -1.64 -1.50 -1.07; Ga 1.33 -1.81 -1.74; O -2.73 -0.89 0.23; O 0.97 -1.46 2.34; O -1.32 1.60 -2.17; O 1.88 -2.42 -0.08; Zn 0.13 -2.96 1.29; O -1.06 -3.05 -0.27; In -0.14 -0.10 3.47; Zn -2.43 1.85 1.68", "formation_energy_eV": {"r²SCAN": 1.9, "HSE06": 2.14, "DD-PBE0": 3.01, "HISS": 3.36, "HSE06, relaxed": 2.18}}, {"site": "O 107 (Ga2Zn)", "its_metals_in_the_perfect_film_(and_how_many_O_each_has)": "Ga at 1.85 Å (4 O), Ga at 1.85 Å (4 O), Zn at 1.98 Å (4 O)", "film's_change": {"furthest_move": "O by 1.41 Å", "move_over_0.5_Å": "5 O, 2 Ga and 1 Zn", "bonds_broken": "1 Ga–O and 2 Zn–O", "bonds_made": "3 Ga–O and 1 Zn–O"}, "atoms_within_3.5_Å_xyz": "O 0.48 0.82 1.07; Ga -1.12 -0.16 1.38; Ga 1.75 -0.47 0.62; O -2.03 -0.22 -0.24; O 1.16 -1.96 -0.20; Zn -1.56 1.49 -1.00; O -0.52 -1.70 2.15; Ga -1.99 -1.66 -1.40; Zn 0.80 -2.05 -2.02; Ga 0.43 2.73 1.24; O -1.04 2.87 0.18; O -0.81 -1.22 -2.69; O 3.07 0.19 -0.47; O 2.41 -1.12 2.23; In 0.02 -3.35 0.99; O -2.16 0.51 2.70", "formation_energy_eV": {"r²SCAN": 1.91, "HSE06": 2.06, "DD-PBE0": 2.89, "HISS": 3.02, "HSE06, relaxed": 2.09}}, {"site": "O 139 (Ga2Zn)", "its_metals_in_the_perfect_film_(and_how_many_O_each_has)": "Ga at 1.86 Å (4 O), Ga at 1.88 Å (4 O), Zn at 2.05 Å (5 O)", "film's_change": {"furthest_move": "O by 1.41 Å", "move_over_0.5_Å": "6 O, 3 Ga and 2 Zn", "bonds_broken": "2 Ga–O and 3 Zn–O", "bonds_made": "6 Ga–O and 2 Zn–O"}, "atoms_within_3.5_Å_xyz": "O -0.20 -0.30 -1.42; Ga -0.36 1.61 -1.12; O -0.81 1.98 0.62; Zn 2.11 -0.61 0.78; Ga -1.74 -1.41 -1.06; Ga 1.12 -1.57 -1.84; O 2.70 0.69 -0.53; O 1.01 -1.44 2.24; O 1.84 -2.25 -0.27; O -2.81 -0.89 0.26; O -1.04 -2.91 -0.28; Zn 0.08 -2.93 1.32; O -1.92 1.76 -2.08; O 1.03 2.85 -1.47; In -0.15 -0.17 3.45; O 1.02 1.53 2.93; Zn -2.46 1.82 1.69", "formation_energy_eV": {"r²SCAN": 1.96}, "notes": ["Here or in a minimum beside it the film itself has relaxed for good, for which 0.18 eV, from the search, was added to every method's energy."]}], "lowest_at_charge_0,_from_216_starts": [{"site": "O 104 (In2Zn)", "trapped_electrons": {"of_the_highest_filled_level": "In with 3 O has 26% (and gains 0.83 e), Zn with 4 O has 14% (and gains 0.25 e)", "closest_of_those_metals": "In–Zn at 2.60 Å, against 3.29 in the perfect film"}, "film's_change": {"furthest_move": "In by 0.81 Å", "move_over_0.5_Å": "1 In, 2 O and 1 Zn", "bonds_broken": "1 In–O and 2 Zn–O", "bonds_made": "1 Ga–O and 2 Zn–O"}, "formation_energy_eV": {"r²SCAN": 2.58, "HSE06": 2.29, "DD-PBE0": 2.35, "HISS": 2.7, "HSE06, relaxed": 2.29}}, {"site": "O 104 (In2Zn)", "trapped_electrons": {"of_the_highest_filled_level": "In with 3 O has 24% (and gains 0.79 e), Zn with 4 O has 16% (and gains 0.30 e)", "closest_of_those_metals": "In–Zn at 2.57 Å, against 3.29 in the perfect film"}, "film's_change": {"furthest_move": "O by 0.84 Å", "move_over_0.5_Å": "3 O, 1 In and 1 Zn", "bonds_broken": "1 In–O and 1 Zn–O", "bonds_made": "2 Zn–O"}, "atoms_within_3.5_Å_xyz": "In -0.19 -0.89 1.26; Zn 1.91 -0.65 -0.21; In -0.22 2.10 -1.09; O 1.58 1.17 -1.43; O -2.21 -1.37 0.74; O -1.59 0.69 -2.15; O -0.31 0.61 2.76; In -2.86 0.31 -0.37; O -0.47 -2.27 -1.92; O -1.90 2.36 0.00; O 1.08 2.77 0.69; O 3.12 0.60 0.58; Ga 0.59 2.12 2.44", "formation_energy_eV": {"r²SCAN": 2.64, "HSE06": 2.31, "DD-PBE0": 2.35, "HISS": 2.6, "HSE06, relaxed": 2.3}}], "level_(+2/0)_from_the_conduction_edge_eV": {"r²SCAN": 0.36, "HSE06": 0.12, "DD-PBE0": -0.27, "HISS": -0.21, "HSE06, relaxed": 0.1}, "methods_agree_on_its_sign": false, "notes": ["The defect was undone at 55 minima of charge +2, and gains of up to 0.18 eV were added back at 132 of all 572."], "run_times": ["rough r²SCAN relaxations of a search, in our DFT code, 94 runs (167 to 168 atoms): 47 to 1,386 s each on 4 vCPUs (AMD EPYC, Intel Xeon).", "relaxations with a learned potential, and not DFT, 2 runs (167 atoms): 76 to 79 s each on one shared H100.", "anneals by molecular dynamics, and relaxations with a learned potential, and not DFT, 2 runs (167 atoms): 361 to 362 s each on one shared H100.", "r²SCAN single points at the search's sites, with the search for lower states, in our DFT code, 7 runs (167 atoms): 24 to 111 s each on one H200.", "rough r²SCAN relaxations of a search, in our DFT code, 27 runs (167 atoms): 26 to 58 s each on one H200.", "r²SCAN relaxation and single point, in our DFT code, 9 runs (167 atoms): 12 to 18 s each on one H200.", "single points in HSE06, DD-PBE0, HISS, with the search for lower states, in our DFT code, 23 runs (167 to 168 atoms): 36 to 69 s each on one H200.", "HSE06 relaxation and single point, in our DFT code, 10 runs (167 to 168 atoms): 20 to 32 s each on one H200.", "r²SCAN relaxation and single point, in our DFT code (168 atoms): 214 s on 8 vCPUs (AMD EPYC).", "single points in r²SCAN, HSE06, DD-PBE0, HISS, with the search for lower states, in our DFT code (168 atoms): 117 s on one H200.", "single points in HSE06, with the search for lower states, in our DFT code (168 atoms): 53 s on one H200.", "the whole cell's rough r²SCAN force constants, by finite differences, in our DFT code, 20 runs (167 atoms): 116 to 164 s each on one H200.", "r²SCAN saddle search and single point, in our DFT code, 13 runs (167 atoms): 13 to 23 s each on one H200.", "HSE06 saddle search and single point, in our DFT code, 12 runs (167 atoms): 26 to 64 s each on one H200.", "the molecule O₂ in each method, in our DFT code (2 atoms): 231 s on 8 vCPUs (AMD EPYC).", "r²SCAN saddle search and single point, in our DFT code (167 atoms): 257 s on 8 vCPUs (AMD EPYC).", "single points in HSE06, DD-PBE0, HISS, with the search for lower states, in our DFT code (167 atoms): 41 s on one H100.", "HSE06 saddle search and single point, in our DFT code (167 atoms): 36 s on one H100.", "the whole cell's rough r²SCAN force constants, by finite differences, in our DFT code (167 atoms): 165 s on one H100."]}